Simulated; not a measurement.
{"formula": "LiErO2", "space_group": "I4_1/amd", "property": "Seebeck coefficient against doping and temperature", "of": {"carriers": "holes"}, "method": {"name": "Boltzmann equation at a constant relaxation time, on HSE06's bands without spin–orbit coupling, as our own script fitted them to its levels and r²SCAN's", "program": "Our DFT code and BoltzTraP2 26.3.1", "known_error": "In our only tests with gaps over 1 eV in r²SCAN, on three oxides and TiCoSb, whose gaps reach 2.2 eV, it fell short of all 14 measured coefficients, typically by a third. Those tests were with spin–orbit coupling."}, "notes": ["BoltzTraP2 interpolated the bands from 472 k-points that symmetry leaves distinct, and misses further points near the edges by about 2 meV.", "Each mass is that of one parabolic band with as many holes and the same conductivity or Seebeck coefficient.", "While one sign of carrier conducts, the coefficient depends on how the relaxation time changes with energy, and not on its length. The second set of values has scattering in proportion to the density of states, which in doped crystals missed measurements by more, nearly always falling short, and sometimes had the wrong sign.", "Doping only moves the Fermi level in the static crystal's bands, which is crude at 10²¹ per cm³. Phonon drag and polarons are left out, and whether the crystal can be so doped or so heated isn't calculated.", "The remaining notes are on the crystal's structure and ground state.", "A real form can lie above another if it is made at high pressure or temperature. DFT can also misrank two forms, as r²SCAN puts rutile above anatase, and hcp Co above bcc.", "Er is calculated as trivalent, with its 4f electrons held in the core, so their moment and levels are left out. Its PAW file is pslibrary's, regenerated with an added f projector that was set by agreement with VASP.", "The gap in r²SCAN is usually too narrow, but the 4f levels that are left out, above all Pr's and Tb's, can really lie inside a wide gap, and make the real one narrower still."], "caution": "Some of these results are doubtful; see the notes after them.", "values": {"net_doping_per_cm3": [1e+18, 1e+19, 1e+20, 1e+21], "seebeck_coefficient_microvolt_per_K": {"300 K": [739, 541, 344, 156], "600 K": [806, 608, 409, 212], "900 K": [838, 640, 441, 243]}, "seebeck_coefficient_with_scattering_by_density_of_states_microvolt_per_K": {"300 K": [689, 491, 298, 131], "600 K": [777, 579, 381, 189], "900 K": [810, 611, 413, 215]}, "seebeck_coefficient_by_axis_microvolt_per_K": {"a": {"300 K": [740, 541, 344, 156], "600 K": [805, 607, 408, 210], "900 K": [836, 638, 439, 240]}, "c": {"300 K": [659, 461, 268, 127], "600 K": [923, 726, 532, 365], "900 K": [989, 792, 594, 395]}}, "conductivity_over_relaxation_time_1e18_per_ohm_m_s": {"300 K": [0.03, 0.3, 3.0, 31], "600 K": [0.03, 0.3, 3.0, 29], "900 K": [0.026, 0.26, 2.6, 26]}, "conductivity_over_relaxation_time_by_axis_1e18_per_ohm_m_s": {"a": {"300 K": [0.045, 0.45, 4.5, 46], "600 K": [0.044, 0.44, 4.4, 44], "900 K": [0.039, 0.39, 3.9, 38]}, "c": {"300 K": [0.00064, 0.0064, 0.059, 0.37], "600 K": [0.00066, 0.0066, 0.066, 0.7], "900 K": [0.0012, 0.012, 0.12, 1.3]}}, "fermi_level_below_the_valence_band_top_eV": {"300 K": [-0.15, -0.09, -0.03, 0.05], "600 K": [-0.36, -0.24, -0.12, 0.01], "900 K": [-0.59, -0.41, -0.23, -0.04]}, "conductivity_mass_in_electron_masses": {"300 K": [0.93, 0.93, 0.93, 0.91], "600 K": [0.95, 0.95, 0.95, 0.96], "900 K": [1.1, 1.1, 1.1, 1.1]}, "seebeck_mass_in_electron_masses": {"300 K": [6.7, 6.7, 6.7, 6.5], "600 K": [5.6, 5.6, 5.6, 5.3], "900 K": [4.8, 4.8, 4.8, 4.6]}, "highest_power_factor_over_relaxation_time_1e10_W_per_m_K2_s": {"300 K": 76, "600 K": 130, "900 K": 150}, "doping_at_that_power_factor_per_cm3": {"300 K": 1e+21, "600 K": 1e+21, "900 K": 1e+21}, "seebeck_coefficient_at_that_power_factor_microvolt_per_K": {"300 K": 156, "600 K": 212, "900 K": 243}, "gap_of_these_bands_eV": 5.95}, "structure": {"origin_choice": 2, "cell": {"a": 4.384, "c": 10.214}, "sites": [["Li", "4a", 0, 0.75, 0.125], ["Er", "4b", 0, 0.25, 0.375], ["O", "8e", 0, 0.25, 0.1525]], "relaxed_in": "r²SCAN", "starting_structure": "a measured one from the Crystallography Open Database"}, "ground_state": {"method": "r²SCAN", "program": "our DFT code", "energy_above_hull_meV_per_atom": 18, "magnetic_order_without_4f_moments": "none"}, "notes_on_the_results": {"notes": ["The bands are r²SCAN's, corrected by a fit to HSE06's own levels at 60 k-points. Near the edges the fit misses a point that is left out of it by about 4 meV, on average.", "The bands have a gap of 5.95 eV, against a gap of 5.03 eV in r²SCAN. The 4f electrons of Er are held in the core. That leaves out their moments, which would scatter the carriers, and their levels, which may lie in the gap and trap them.", "Within 0.3 eV of their top, the valence bands have maxima at the zone-boundary point k = (0, 0, 1) (one valley, shared by 2 bands), at the zone-boundary point k = (0.5, 0.5, 0) (2 valleys, shared by 2 bands, 0.17 eV lower) and at a point near k = (0.07, 0.07, 0) (4 valleys, 0.24 eV lower). Here k is in the reciprocal axes of the conventional cell. Valleys with a barrier of under 15 meV between them count as one.", "These bands leave out spin–orbit coupling, which our DFT code can't give with the PAW files that we made to hold 4f in the core. It would change the coefficient wherever it splits or moves a band's edge, and may well split the holes', which several bands share. In VASP's r²SCAN, the bands have a gap of 4.99 eV with it, and a gap of 5.06 eV without.", "The values without an axis are for grains of all orientations side by side. It can conduct under 5% as well along c as it does at best, so the coefficient there is of little use.", "The highest power factor is sought among the dopings of 10¹⁷ to 10²¹ per cm³ that give the coefficient the carriers' own sign, and leave the Fermi level within 0.5 eV of the gap. At 300, 600 and 900 K it is still rising at one of those limits.", "The remaining notes are on the crystal's structure and ground state.", "The crystal lies 18 meV per atom above another structure of this formula, one built by analogy with a form of LiDyO₂, in space group Pnma."]}, "run_times": {"this_property": ["Our DFT code, r²SCAN single point with band energies, 7 runs (8 atoms, 128 k-points): from 4 s (bands at 12 k-points) to 13 s (bands at 253 k-points) on 4 vCPUs (Intel Xeon), summing to 49 s.", "Gaussian-process model of a hybrid's correction to the bands, 3 runs: 2 to 3 s each on 4 vCPUs (Intel Xeon), summing to 8 s.", "Our DFT code, HSE06 single point with band energies, 2 runs (8 atoms, 75 k-points, light settings): 67 s (bands at 28 k-points) and 2.0 min (bands at 20 k-points) on 16 vCPUs.", "BoltzTraP2, band interpolation and Boltzmann transport (8 atoms, 9 bands, 472 irreducible k-points): 21 s on 4 vCPUs (Intel Xeon).", "BoltzTraP2, band interpolation and search for valleys (8 atoms, 9 bands, 472 irreducible k-points): 17 s on 4 vCPUs (Intel Xeon).", "Together these used 56 vCPU-minutes."]}}